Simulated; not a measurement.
{"formula": "UOBr3", "space_group": "P4_2/mnm", "property": "orbital make-up of the electronic states", "method": {"name": "r²SCAN+rVV10, with Löwdin's projections of the states", "program": "our DFT code", "known_error": "In our tests on 61 crystals, our DFT code and VASP agreed within 0.05 eV on a centre and 1 point on a share nine times in ten, but another choice of orbitals often changes a share by 10 to 60% of itself, and typically moves a centre by 0.1 eV, or by 0.3 for an early metal's d and 0.7 for a metal's p."}, "notes": ["Our DFT code projects the states on free atoms' orbitals, made orthogonal by Löwdin's method, and our own script averages over energy, so counts and shares are approximate.", "A shell's centre is the mean energy of the middle 80% of its filled states, over all its element's atoms, and its marks are the means around their 10% and 90% points. Its count includes its share of the bonds, so a formally empty shell has one too.", "What a shell has below the lowest energy that is counted, as in the 2s bands of N, O and F, is left out, so its count can be short.", "Energies are from the valence-band top, and states are counted down to −12 eV. A shell may have gaps between its marks, so its centre is a mean and needn't be a level. Weight in a distant band can pull a mark far out, and the centre too.", "In reality the 5f states of U are much changed by spin–orbit coupling and by correlation, which are left out, so their figures are only a rough guide.", "The shares of the highest filled and the lowest empty state are means over any states that are degenerate with them. Those within 0.3 eV can differ, since a flatter band nearby can outweigh that state.", "The rest of the states lies in shells that aren't named, such as most elements' outer s, or in no orbital, as between the atoms. Most metals' empty p shells aren't projected on, so their neighbours' counts and shares take in part of that weight.", "The d shell of U is wide enough to take in part of the neighbours' states, so its weight in the filled states can be too high.", "These states are calculated without spin–orbit coupling, which would split Br 4p.", "The remaining notes are on the crystal's structure and ground state.", "A partly filled 5f shell has several states in r²SCAN, and a calculation can end in one that is up to 0.1 eV per atom above the lowest, with another gap and another ranking of the magnetic orders.", "The ground state's moments on uranium are the spins alone, without the orbital moments that spin–orbit coupling brings. The real moments on uranium, and their order, may be quite different, or they may vanish.", "r²SCAN puts the filled 5f levels of uranium too high and the empty ones too low, so the real gap may be much wider than r²SCAN's, as it was by 1.5 to 2 eV in our tests of three dioxides.", "With spin–orbit coupling a gap in r²SCAN+rVV10 is usually too narrow, so it needn't be nearer the real one than the gap without.", "r²SCAN+rVV10 can choose the wrong magnetic order, or give one to a crystal that really has none."], "caution": "The crystal's structure or ground state is in some doubt; see the notes after the results.", "values": {"filled_shells": {"U 6d": {"electrons_per_atom": 1.8, "centre_eV": -3.19, "lower_mark_eV": -4.7, "upper_mark_eV": -1.2}, "U 5f": {"electrons_per_atom": 2.7, "centre_eV": -1.35, "lower_mark_eV": -3.7, "upper_mark_eV": 0.0}, "O 2p": {"electrons_per_atom": 4.4, "centre_eV": -3.85, "lower_mark_eV": -5.1, "upper_mark_eV": -2.4}, "Br 4p": {"electrons_per_atom": 5.1, "centre_eV": -1.69, "lower_mark_eV": -3.2, "upper_mark_eV": -0.7}}, "shares_within_0.3_eV_of_the_valence_band_top_percent": {"U 5f": 98, "Br 4p": 2}, "shares_within_0.3_eV_of_the_conduction_band_bottom_percent": {"U 5f": 82, "Br 4p": 13, "U 6d": 2, "the rest": 2}, "shares_of_the_highest_filled_state_percent": {"U 5f": 98, "Br 4p": 1}, "shares_of_the_lowest_empty_state_percent": {"U 5f": 87, "Br 4p": 7, "U 6d": 2, "the rest": 3}}, "structure": {"cell": {"a": 12.056, "c": 4.09}, "sites": [["U", "4f", 0.1275, 0.1275, 0], ["O", "4g", 0.3787, 0.6213, 0], ["Br", "4g", 0.1098, 0.8902, 0], ["Br", "8i", 0.1159, 0.3463, 0]], "relaxed_in": "r²SCAN+rVV10", "starting_structure": "a guess, made by putting other elements into another crystal's structure, and relaxing or resizing it with learned potentials"}, "ground_state": {"method": "r²SCAN+rVV10", "program": "our DFT code", "energy_above_hull_meV_per_atom": 6, "magnetic_order": "antiferromagnetic"}, "notes_on_the_results": {"notes": ["The remaining notes are on the crystal's structure and ground state.", "The crystal's relaxation moved far from the starting structure.", "The crystal lies 6 meV per atom above another structure of this formula, one built by analogy with a form of PaOBr₃, in space group C2/m.", "The ground state's band edges weren't searched for again with spin–orbit coupling, so its gap with that may be too wide."]}, "run_times": {"this_property": ["Our DFT code, r²SCAN+rVV10 single point with density of states (40 atoms, 3×3×3 k-mesh, 175-point k-mesh for the density of states, spin-polarised): 4.8 min on 16 vCPUs (Intel Xeon)."]}}